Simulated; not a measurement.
{"reaction": "SiH3(NHiPr) → SiH2 + iPrNH2", "what": "Reductive elimination of H–NHiPr from (isopropylamino)silane, in the gas", "ligands": {"NHiPr": "isopropylamido"}, "about": "Each species is calculated as one uncharged molecule in vacuum, in its lowest form found, whatever its form in a real solid, liquid or vapour. Molecules are chosen to fill series, and some have never been made.", "series": ["Reductive elimination of H–X from SiH3X, in the gas"], "method": {"program": "The DFT code, in Gaussian basis sets, with all electrons and scalar relativity (X2C).", "structures": "Shapes, conformers and spins were searched with the learned potential OrbMol-v2. The lowest few of each spin were then relaxed in PBE0-D3(BJ), which also gave the harmonic vibrations. That used x2c-TZVPPall on C and H, and the energies' basis on other atoms.", "energies": "Single points on those structures, each with a search for lower electronic states, in x2c-TZVPPall (quadruple zeta from K on) with added diffuse functions, and with no counterpoise correction. Open shells are unrestricted, and so is a singlet where that lowers it. Each species has the spin that is lowest in ωB97M-V, which is the main method. ωB97M(2) is a double hybrid.", "CCSD(T)": "On restricted Hartree–Fock orbitals, in x2c-TZVPPall, plus MP2's change on going to x2c-QZVPPall with added diffuse functions. Hf to Hg instead have cc-pwCVTZ-PP and cc-pwCVQZ-PP, with core potentials. The valence is correlated, with any shells just under it, and the rest is frozen. It isn't extrapolated to a complete basis.", "thermal_terms": "An ideal gas at 1 bar, of rigid rotors with PBE0-D3(BJ)'s unscaled harmonic vibrations. The entropy of modes under about 100 cm⁻¹ is damped by Grimme's formula. Only one conformer counts, so entropies and free energies of floppy molecules are rough. All the methods share these terms, and the spin–orbit shift.", "charges_and_bond_orders": "Intrinsic charges and spin populations come from the DFT code's own form of intrinsic atomic orbitals, and bond orders are Wiberg–Mayer indices in similar orbitals.", "spin_orbit_coupling": "Only degenerate radicals' first-order lowering is counted, from their PBE0 orbitals, or for a free atom from the DFT code's built-in PBE atom."}, "check_against_measurements": "This reaction counts as unchecked, as the check had too few cases like it. On 16 measured enthalpies of reductive elimination (of H2, CH4, SiH4 or a halogen, mostly from groups 13 and 14), ωB97M-V is off by a mean of 11 kJ/mol (3.7%), and passes the marks that were set beforehand.", "check_of_the_search": "Of 139 random reactions that were searched again, with 2.5 times the effort and other random starts, 0 of 263 species and 2 of 32 saddles came out over 4 kJ/mol lower. The largest fall in a barrier was 41 kJ/mol (13%). The reaction enthalpies moved by a mean of 0.1 kJ/mol (0.04%). That leaves out 1 whose repeat hadn't ended.", "products_less_reactants": {"enthalpy_at_298_K_kJ_per_mol": {"ωB97M-V": 268.7, "PBE0-D3(BJ)": 280.6, "r²SCAN-D4": 289.9, "ωB97M(2)": 273.7, "CCSD(T)": 270.9}, "agreement": "The 5 values agree on its sign. They span 21 kJ/mol, or 8% of ωB97M-V's.", "its_parts_kJ_per_mol": {"ωB97M-V electronic energy": 272.4, "spin–orbit shift": 0.0, "PBE0-D3(BJ) zero-point energy": -7.4, "heating to 298 K": 3.7}, "PBE0-D3(BJ)_entropy_at_298_K_J_per_mol_K": 147, "ωB97M-V_Gibbs_energy_at_1_bar_kJ_per_mol": {"298 K": 225, "500 K": 194, "700 K": 164}, "D3(BJ)_dispersion's_part_of_PBE0's_value_kJ_per_mol": 8.5}, "barrier": {"path": "One step, in the reactant's spin, in which a hydrogen moves from the centre to the ligand, which leaves. No other mechanism was searched, and one may be faster.", "search": "It's the lowest found in 24 tries with the learned potential OrbMol-v2, refined in PBE0-D3(BJ). Only the potential's own saddle, which lies close by, was followed downhill to both sides.", "check_against_measurements": "This reaction counts as unchecked, as the check had too few cases like it. A check on 9 measured activation energies (of β-hydride elimination from alkyls of B, Al and Ga, and of the decay of SiH4, Si2H6 and GeH4) missed its marks, as only 5 gave a saddle in PBE0. With ωB97M-V added for such saddles, 9 of the same cases give one, and ωB97M-V is off by a mean of 10 kJ/mol (6.3%), and most on Si2H6, whose saddle lies under its products. Its changes between like molecules are 83% off, and too few are clear for a verdict.", "from_the_separate_reactants_to_the_saddle_without_tunnelling": {"enthalpy_at_298_K_kJ_per_mol": {"ωB97M-V": 285.9, "PBE0-D3(BJ)": 270.6, "r²SCAN-D4": 266.0, "ωB97M(2)": 289.9, "CCSD(T)": 286.8}, "agreement": "The 5 values agree on its sign. They span 24 kJ/mol, or 8% of ωB97M-V's.", "its_parts_kJ_per_mol": {"ωB97M-V electronic energy": 294.0, "spin–orbit shift": 0.0, "PBE0-D3(BJ) zero-point energy": -7.2, "heating to 298 K": -0.8}, "PBE0-D3(BJ)_entropy_at_298_K_J_per_mol_K": -6, "ωB97M-V_Gibbs_energy_at_1_bar_kJ_per_mol": {"298 K": 288, "500 K": 289, "700 K": 290}, "D3(BJ)_dispersion's_part_of_PBE0's_value_kJ_per_mol": -0.7}, "saddle_in_PBE0-D3(BJ)": {"imaginary_wavenumber_cm⁻¹": 1557, "breaking": [{"bond": "Si–H", "length_Å": 1.621, "order": 0.59}, {"bond": "Si–N", "length_Å": 1.863, "order": 0.87}], "forming": [{"bond": "N–H", "length_Å": 1.377, "order": 0.36}], "moving_hydrogen's_intrinsic_charge_e": 0.17, "centre's_intrinsic_charge_e": 0.28, "atoms_Å": "Si 0.000 0.000 0.000; H 0.268 -0.044 1.598; H -1.084 -0.039 -1.044; H 1.044 0.890 -0.594; C -1.270 3.219 0.512; C -0.368 2.537 1.525; C -0.622 3.010 2.942; N -0.514 1.078 1.430; H -1.082 4.294 0.483; H -1.098 2.818 -0.490; H -2.322 3.064 0.767; H 0.673 2.748 1.262; H 0.043 2.509 3.647; H -0.466 4.086 3.026; H -1.655 2.802 3.237; H -1.347 0.739 1.898"}}, "rates": {"method": "Transition-state theory for this one path, with no tunnelling or recrossing. It's capped where the step or its reverse would outrun the collisions of hard spheres 5 Å across. It's the forward rate alone, in the high-pressure limit, so a small molecule at a reactor's pressure can be far slower, and a surface far faster. The rates aren't checked against measurements, and an error of 10 kJ/mol changes one 8-fold at 300 °C. The methods share their entropies, whose error can be tenfold too, and isn't in the spread.", "200 °C": {"log10_of_the_rate_per_s": {"ωB97M-V": -18.9, "PBE0-D3(BJ)": -17.2, "r²SCAN-D4": -16.7, "ωB97M(2)": -19.3, "CCSD(T)": -18.9}, "spread_across_methods_in_powers_of_ten": 2.6, "in_ωB97M-V": {"set_by": "the saddle", "ΔH_kJ_per_mol": 285, "log10_of_the_prefactor_of_exp(−ΔH/RT)_per_s": 12.6}}, "300 °C": {"log10_of_the_rate_per_s": {"ωB97M-V": -13.3, "PBE0-D3(BJ)": -11.9, "r²SCAN-D4": -11.4, "ωB97M(2)": -13.6, "CCSD(T)": -13.3}, "spread_across_methods_in_powers_of_ten": 2.2, "in_ωB97M-V": {"set_by": "the saddle", "ΔH_kJ_per_mol": 285, "log10_of_the_prefactor_of_exp(−ΔH/RT)_per_s": 12.7}}, "400 °C": {"log10_of_the_rate_per_s": {"ωB97M-V": -9.3, "PBE0-D3(BJ)": -8.1, "r²SCAN-D4": -7.8, "ωB97M(2)": -9.6, "CCSD(T)": -9.4}, "spread_across_methods_in_powers_of_ten": 1.9, "in_ωB97M-V": {"set_by": "the saddle", "ΔH_kJ_per_mol": 284, "log10_of_the_prefactor_of_exp(−ΔH/RT)_per_s": 12.7}}}, "species": [{"species": "SiH3(NHiPr)", "name": "(isopropylamino)silane", "formula": "C3H11NSi", "spin": "singlet", "starts_relaxed": {"by the learned potential": 24, "by DFT, until clearly higher": 3}, "in_PBE0-D3(BJ)": {"bonds_to_the_centre": [{"ligand": "H", "count": 2, "distances_Å": {"Si–H": 1.485}, "bond_order": 0.96, "relaxed_force_constant_N_per_m": 283, "ligand's_intrinsic_charge_e": -0.13}, {"ligand": "H", "count": 1, "distances_Å": {"Si–H": 1.495}, "bond_order": 0.89, "relaxed_force_constant_N_per_m": 266, "ligand's_intrinsic_charge_e": -0.17}, {"ligand": "NHiPr", "count": 1, "distances_Å": {"Si–N": 1.714}, "bond_order": 0.91, "relaxed_force_constant_N_per_m": 410, "ligand's_intrinsic_charge_e": -0.34}], "angles_degrees": {"H–Si–H": [107, 108, 111], "H–Si–N": [107, 109, 116]}, "centre's_charge_e": {"intrinsic": 0.79, "Bader": 2.83}, "dipole_moment_D": 1.26, "highest_filled_level_eV": -6.77, "orbital_gap_eV": 6.54, "zero_point_energy_kJ_per_mol": 355.5, "entropy_at_298_K_J_per_mol_K": 360, "strongest_harmonic_infrared_bands_[cm⁻¹,km/mol]": [[962, 179], [986, 123], [2158, 162], [2208, 95], [2225, 123]], "atoms_Å": "Si 0.000 0.000 0.000; H -0.281 -1.399 0.411; H -0.510 0.179 -1.394; H 1.464 0.254 -0.050; C -1.567 3.186 0.318; C -0.533 2.478 1.185; C -0.554 3.004 2.610; N -0.694 1.033 1.180; H -1.394 4.264 0.294; H -1.541 2.811 -0.706; H -2.572 3.015 0.714; H 0.460 2.680 0.764; H 0.217 2.522 3.211; H -0.397 4.084 2.635; H -1.524 2.799 3.074; H -1.534 0.726 1.646"}}, {"species": "SiH2", "name": "silylene", "formula": "H2Si", "spin": "singlet", "spins_tried": ["singlet", "triplet"], "starts_relaxed": {"by the learned potential": 14, "by DFT, until clearly higher": 6}, "in_PBE0-D3(BJ)": {"bonds_to_the_centre": [{"ligand": "H", "count": 2, "distances_Å": {"Si–H": 1.525}, "bond_order": 0.98, "relaxed_force_constant_N_per_m": 239, "ligand's_intrinsic_charge_e": -0.12}], "angles_degrees": {"H–Si–H": [91]}, "centre's_charge_e": {"intrinsic": 0.23, "Bader": 1.36}, "dipole_moment_D": 0.16, "highest_filled_level_eV": -6.89, "orbital_gap_eV": 3.77, "zero_point_energy_kJ_per_mol": 30.5, "entropy_at_298_K_J_per_mol_K": 208, "strongest_harmonic_infrared_bands_[cm⁻¹,km/mol]": [[1009, 74], [2042, 479]], "atoms_Å": "Si 0.000 0.000 0.000; H -1.239 -0.856 0.246; H 0.580 -1.053 -0.939"}}, {"species": "iPrNH2", "name": "isopropylamine", "formula": "C3H9N", "smiles": "CC(C)N", "spin": "singlet"}], "run_times": ["search over shapes, conformers and spins, with the learned potential OrbMol-v2, 3 runs (3 to 16 atoms): 11 to 35 s each on 4 vCPUs (AMD EPYC).", "PBE0-D3(BJ) relaxations and vibrations, in the DFT code, 3 runs (3 to 16 atoms): 23 to 50 s each on 4 vCPUs (AMD EPYC, Intel Xeon).", "single points in four functionals, with PBE0's charges and bond orders, in the DFT code, 4 runs (3 to 16 atoms): 11 to 74 s each on 4 vCPUs (AMD EPYC).", "CCSD(T) in a triple-zeta basis, and MP2 in a quadruple-zeta one, in the DFT code, 2 runs (16 atoms): 45 to 73 s each on 16 vCPUs (AMD EPYC).", "CCSD(T) in a triple-zeta basis, and MP2 in a quadruple-zeta one, in the DFT code (3 atoms): 5 s on 4 vCPUs (AMD EPYC).", "CCSD(T) in a triple-zeta basis, and MP2 in a quadruple-zeta one, in the DFT code (13 atoms): 30 s on 8 vCPUs (AMD EPYC).", "search for the saddle point, with the learned potential OrbMol-v2 (16 atoms): 203 s on 4 vCPUs (AMD EPYC).", "PBE0-D3(BJ) saddle search and vibrations, in the DFT code (16 atoms): 67 s on 4 vCPUs (AMD EPYC)."]}